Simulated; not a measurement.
{"formula": "Ba2TiSe4", "space_group": "P2_1/m", "property": "surface energy and band edges", "of": {"face": "(0 1 0)", "termination": "Se, with Ba2TiSe2 at 1.82 Å beneath it as cut"}, "method": {"name": "r²SCAN+rVV10 on a slab, with HSE06 for the band edges that are marked so", "program": "dft", "known_error": "In our tests on ten faces, ionisation energies were on average 0.4 eV off in HSE06 and 0.8 in r²SCAN, and up to 1.1 and 1.7 too low (MgO), and seven faces' affinities 0.3 and 0.4 eV off on average, and up to 0.9 and 1.2; the surface energy is untested."}, "notes": ["The band edges are the crystal's own, and leave out the face's states in the gap.", "The cut isn't flat, but goes round some atoms.", "The cut breaks 12.9 Ba–Se (3.30 to 3.68 Å) bonds per nm², for the two new faces together.", "The slab is bare and stoichiometric. A learned potential (PET-OMat) chose its cut and starting positions, from which r²SCAN+rVV10 relaxed it, with its middle held. A reconstruction may have been missed.", "The remaining notes are on the crystal's structure and ground state.", "The gap in r²SCAN+rVV10 is typically 20 to 30% too narrow, by our tests."], "values": {"surface_energy_J_per_m2": 0.42, "ionisation_energy_eV": 5.86, "electron_affinity_eV": 3.7, "ionisation_energy_hse06_eV": 6.11, "electron_affinity_hse06_eV": 3.41, "gap_at_face_eV": 2.05, "filled_surface_states_above_valence_top_eV": 0.1, "tensile_surface_stress_averaged_over_directions_N_per_m": 0.1, "outer_atoms_move_out_from_slab_middle_A": {"Se": -0.08}}, "structure": {"cell": {"a": 7.06, "b": 7.023, "c": 9.27, "beta": 109.28}, "sites": [["Ba", "2e", 0.2087, 0.25, 0.0408], ["Ba", "2e", 0.2935, 0.25, 0.5792], ["Ti", "2e", 0.791, 0.25, 0.2096], ["Se", "2e", 0.5793, 0.25, 0.3633], ["Se", "2e", 0.6269, 0.25, 0.9398], ["Se", "4f", 0.0157, 0.5088, 0.2754]], "relaxed_in": "r²SCAN+rVV10", "starting_structure": "a calculated one from the Alexandria database", "slab": {"atoms": 42, "thickness_A": 21.1, "surface_cell": {"a": 7.06, "b": 9.27, "gamma": 109.3}}}, "ground_state": {"method": "r²SCAN+rVV10", "program": "dft", "energy_above_hull_meV_per_atom": 0, "magnetic_order": "none"}, "run_times": {"this_property": ["The learned potential PET-OMat, first guess at the structure, which DFT may not use (14 atoms): 8 s on 4 vCPUs (AMD EPYC).", "The learned potential PET-OMat, screening and relaxations of candidate slabs, 3 runs (at most 128 atoms): from 28 s (1 face) to 4.0 min (13 faces) on 16 vCPUs (Intel Xeon), summing to 5.4 min.", "r²SCAN+rVV10 relaxation in a fixed cell, 6 runs (cell with vacuum): from 16 s (28 atoms, 9 k-points, 4 steps) to 33 s (42 atoms, 6 k-points, 4 steps) on 16 vCPUs (AMD EPYC), summing to 2.3 min.", "r²SCAN+rVV10 single point, 7 runs (cell with vacuum): from 11 s (28 atoms, 9 k-points) to 50 s (42 atoms, 9 k-points) on 16 vCPUs, summing to 2.4 min.", "r²SCAN+rVV10 single point, 5 runs: from 13 s (14 atoms, 3×3×3 k-mesh) to 31 s (28 atoms, 4 k-points, cell with vacuum) on 4 vCPUs (AMD EPYC), summing to 1.9 min.", "r²SCAN+rVV10 single point with band energies, 3 runs (42 atoms, 9 k-points, cell with vacuum): from 47 s (bands at 14 k-points) to 57 s (bands at 17 k-points) on 16 vCPUs (AMD EPYC), summing to 2.6 min.", "r²SCAN+rVV10 single point with band energies, 2 runs (14 atoms, bands at 1 k-point): 16 s (24 k-points) and 19 s (3×3×3 k-mesh) on 4 vCPUs (AMD EPYC).", "HSE06 single point with band energies (14 atoms, 24 k-points, bands at 3 k-points): 24 s on 16 vCPUs (AMD EPYC).", "HSE06 single point, 3 runs (28 atoms, 4 k-points, cell with vacuum): 38 to 61 s each on 16 vCPUs (AMD EPYC), summing to 2.5 min.", "Together these used 4.3 vCPU-hours.", "These runs were for 3 cuts of its faces together."]}}